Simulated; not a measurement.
{"formula": "Ti8O2N3", "space_group": "C2/m", "property": "plasma frequency and Fermi velocity", "method": {"name": "r²SCAN", "program": "The DFT code and BoltzTraP2 26.3.1", "known_error": "In our tests on 28 metals, its plasma frequencies missed the measured ones by 13% in the median and were mostly too high, most of all in the magnets Fe and FeSn, at 1.7 and 2.6 times the measured."}, "notes": ["BoltzTraP2 interpolated the bands from 1025 irreducible k-points. The sums over the Fermi surface are at 300 K, without spin–orbit coupling. The plasma frequency is Drude's, unscreened. All electrons are taken to have one mean free path λ, which isn't calculated. Correlations that make electrons heavier are left out."], "values": {"plasma_frequency_eV": 2.57, "rms_fermi_velocity_1e5_m_per_s": 2.28, "resistivity_times_mean_free_path_1e-16_ohm_m2": 17.8, "lowest_plasma_frequency_eV": 2.21, "highest_plasma_frequency_eV": 2.95, "resistivity_times_mean_free_path_along_best_axis_1e-16_ohm_m2": 13.9, "resistivity_times_mean_free_path_along_worst_axis_1e-16_ohm_m2": 23.6}, "structure": {"cell": {"a": 10.31, "b": 5.907, "c": 5.215, "beta": 110.46}, "sites": [["Ti", "4i", 0.122, 0, 0.754], ["Ti", "4i", 0.3768, 0, 0.2635], ["Ti", "8j", 0.1193, 0.2503, 0.2472], ["O", "4i", 0.2486, 0, 0.5014], ["N", "2a", 0, 0, 0], ["N", "4h", 0, 0.2463, 0.5]], "relaxed_in": "r²SCAN", "starting_structure": "a calculated one from the Alexandria database"}, "ground_state": {"method": "r²SCAN", "program": "dft", "energy_above_hull_meV_per_atom": 73, "magnetic_order": "none"}, "notes_on_the_results": {"notes": ["The plasma frequency is 2.95 eV along b, 2.48 at 14° from the normal to the bc plane and 2.21 at 14° from c, with a root mean square of 2.57. On their own k-mesh, these sums have 0.56 states per eV and atom at the Fermi level.", "The resistivity times λ is 13.9 × 10⁻¹⁶ Ω m² along b, 18.5 at 11° from the normal to the bc plane and 23.6 at 11° from c, with a harmonic mean of 17.8."]}, "run_times": {"this_property": ["r²SCAN single point with band energies, 5 runs (13 atoms, 336 k-points): from 12 s (bands at 150 k-points) to 30 s (bands at 1,025 k-points) on 16 vCPUs (AMD EPYC), summing to 96 s.", "BoltzTraP2, band interpolation and Boltzmann transport, 3 runs (13 atoms, 7 bands): from 5 s (150 irreducible k-points) to 8 s (1,025 irreducible k-points) on 4 vCPUs (Intel Xeon), summing to 18 s.", "Together these used 27 vCPU-minutes."]}}